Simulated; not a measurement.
{"formula": "Ag2GaBSe4", "space_group": "I-4", "property": "point defect", "of": {"defect": "Si on Ga's site"}, "method": {"name": "DD-RSH-CAM supercell at one k-point, with the atoms held where r²SCAN left them after a search in PBEsol, and corrected for its size", "program": "VASP 6.6.1, with our DFT code for the band gap and the permittivities, and pydefect 0.10.1 for the correction", "known_error": "Seventeen donors' levels were 0.19 eV from measured ones on average, but the six deeper than 0.1 eV were 0.4 off and the worst 1.7."}, "notes": ["Charges from +1 to −1 were calculated, in a supercell of 48 atoms whose images lie 10.6 Å apart. There, at one mean-value k-point, away from Γ, VASP relaxed twelve defect structures with PBEsol, and then, with r²SCAN, the best at each charge that the defect held. A relaxation stops, often at its first step in the second functional, once it is predicted to gain under 4 meV more in the first or 8 meV in the second, and that gain is counted. One that runs out of steps may have up to 50 meV left. The size correction (after Kumagai and Oba) uses a static permittivity of 10.1 to 11.0 by axis.", "Only the nearest neighbours are listed, so longer bonds may be left out.", "The remaining notes are on the crystal's structure and ground state.", "r²SCAN puts Cu's and Ag's filled d levels too high, so such a compound's gap is typically 0.6 to 1.1 eV too narrow, and can close."], "structure": {"cell": {"a": 5.883, "c": 10.154}, "sites": [["Ag", "2a", 0, 0, 0], ["Ag", "2c", 0, 0.5, 0.25], ["Ga", "2b", 0, 0, 0.5], ["B", "2d", 0, 0.5, 0.75], ["Se", "8g", 0.1935, 0.2786, 0.6366]], "relaxed_in": "r²SCAN", "starting_structure": "a calculated one from the Alexandria database"}, "values": {"host_band_gap_eV": 2.29, "stable_charges": [1, -1], "transition_levels": [{"charges": "+1/-1", "above_valence_band_eV": 1.99, "below_conduction_band_eV": 0.3}]}, "ground_state": {"method": "r²SCAN", "program": "our DFT code", "energy_above_hull_meV_per_atom": 29, "magnetic_order": "none"}, "notes_on_the_results": {"notes": ["VASP then ran DD-RSH-CAM on three of the defect's structures and on the perfect cell, with the atoms held. Those are the states that were stable in r²SCAN or might become so, and the hybrid hasn't tested any other charge. The valence-band top is the perfect cell's highest level, moved by r²SCAN's step from its k-point to the true top, and the gap of 2.3 eV is DD-RSH-CAM's by our DFT code. DD-RSH-CAM's share of exact exchange falls from 100% at short range to 13% at long range, which is the inverse of the crystal's electronic permittivity, and is half way between at 0.4 Å.", "As the Fermi level rises through the gap, the defect's charge goes from +1 to −1. (+1/−1) lies 1.99 eV above the valence-band top and 0.30 eV below the conduction-band bottom. It takes more than one electron at once (negative U), and there the charge 0 lies 0.23 eV higher.", "Counting from the valence-band top, the study from r²SCAN's energies, in HSE06's gap of 1.9 eV, has (+1/−1) at 1.61 eV. That puts (+1/−1) 0.32 eV below HSE06's conduction-band bottom.", "At a charge of +1, it has 4 Se at 2.33 Å, where Ga had 4 Se at 2.43 Å. At a charge of −1, it has 3 Se at 2.43 to 2.46 Å and 2 Ag at 2.58 to 2.78 Å, where Ga had 4 Se at 2.43 Å (of which 1 Se is now 3.75 Å away), and lies 1.6 Å off the site."]}, "run_times": {"this_property": ["Our DFT code, r²SCAN DFPT permittivity and Born charges with their ground state (8 atoms, 128 k-points, 432-point k-mesh for the density and further k-points of its own for the field's response): 3.4 min on 4 vCPUs (Intel Xeon 6975P-C).", "Our DFT code, RPA@r²SCAN dielectric matrix at one q-point with its ground state (8 atoms, 4 k-points, 733 empty bands, 150 eV screening cutoff): 17 s on 16 vCPUs (AMD EPYC).", "Our DFT code, DD-RSH-CAM single point (8 atoms, 5×5×5 k-mesh): 72 s on 16 vCPUs (AMD EPYC).", "Our DFT code, DD-RSH-CAM's screened stand-in single point with band energies (8 atoms, 5×5×5 k-mesh, bands at 1 k-point): 95 s on 16 vCPUs (AMD EPYC).", "Our DFT code, r²SCAN single point (8 atoms, 4×4×4 k-mesh): 5 s on 4 vCPUs (AMD EPYC 9R45).", "Our DFT code, HSE06 single point with band energies (8 atoms, 5×5×5 k-mesh, bands at 1 k-point): 82 s on 16 vCPUs (AMD EPYC).", "Our DFT code, r²SCAN single point with band energies (8 atoms, 5×5×5 k-mesh, bands at 4 k-points): 12 s on 4 vCPUs (AMD EPYC).", "Our DFT code, r²SCAN DFPT Γ-point phonons, permittivity and Born charges with their ground state (8 atoms, 128 k-points, 432-point k-mesh for the density and further k-points of its own for the field's response): 77 s on 16 vCPUs (AMD EPYC).", "pydefect, finite-size charge corrections, 17 runs: 2 to 3 s each on 4 vCPUs (AMD EPYC), summing to 44 s.", "Its runs, timed or not, include those on the perfect crystal, and the semilocal search for the defect's structures."]}}